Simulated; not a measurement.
{"formula": "NiU2O6", "space_group": "P321", "property": "relaxed structure and formation energy", "method": {"name": "r²SCAN+U (U = 2.4 eV on Ni and 1 eV on uranium)", "program": "dft", "known_error": "On oxides and halides of Ce and uranium in our tests, it missed measured formation enthalpies by 0.04 eV per atom on average."}, "notes": ["A learned potential took the relaxation's first steps, and DFT finished it. No distortion of lower symmetry was looked for, except any that an order of spins or orbitals brings, so the crystal may be unstable against one.", "The values with spin–orbit coupling rest on a further run, with no atom moved and the spins started along c. All the others leave it out.", "The hull is built from a list of measured and predicted phases of these elements, in the same method. Most of those were relaxed by a learned potential and then loosely by DFT, which in a few left the potential's cell as it was.", "The energies of the metals with a U, and of O₂, F₂ and Cl₂, each have a shift that is fitted to measured formation enthalpies.", "A label such as Ni1 counts that element's sites, in the structure's order.", "The formation energy is relative to Ni's fitted energy, uranium's fitted energy and O₂'s fitted energy.", "Our list of phases has no other structure of this formula, so none was compared.", "The moments on uranium are the spins alone, without the orbital moment, which opposes the spin and is usually as large or larger. The real moments on uranium, and their order, may be quite different, or they may vanish.", "Uranium has no stable isotope, so this crystal is radioactive.", "The formation energy isn't corrected for spin–orbit coupling.", "In our tests on oxides, the gap in r²SCAN with a U missed measured ones by 0.5 eV on average, and was about as often too wide as too narrow.", "With spin–orbit coupling a gap in r²SCAN+U is usually too narrow, so it needn't be nearer the real one than the gap without.", "r²SCAN+U can choose the wrong magnetic order, or give one to a crystal that really has none."], "caution": "Some of these results are doubtful; see the notes after them.", "values": {"formation_energy_eV_per_atom": -2.992, "energy_above_hull_meV_per_atom": 0, "band_gap_eV": 2.31, "gap_is_direct": false, "least_direct_gap_eV": 2.34, "density_g_per_cm3": 8.78, "volume_Å3_per_atom": 13.26, "magnetic_order": "ferrimagnetic", "kind_of_order_is_decided_in_this_method": true, "net_moment_μB_per_formula_unit": 0.67, "band_gap_with_spin_orbit_eV": 1.96, "dimensions_of_bonding": 3, "is_polar": false, "nearest_neighbours_Å": {"Ni–O": 2.07, "U–O": 2.12}, "neighbours": {"Ni1 and Ni2": "6 O at 2.07 to 2.08 Å [NiO₆ octahedron, angles 82 to 93°]", "U1 and U2": "6 O at 2.12 to 2.22 Å [UO₆ octahedron, angles 78 to 102°]", "O1, O2 and O3": "1 Ni at 2.07 to 2.08 Å and 2 U at 2.12 to 2.22 Å"}, "shortest_distances_of_other_pairs_Å": {"Ni–U": 3.14, "U–U": 3.94}, "lowest_mixture_of_other_formulas": [{"formula": "U2O5", "space_group": "C2/c", "share_of_atoms": 0.778, "formation_energy_eV_per_atom": -3.477, "structure_is_by_analogy": true}, {"formula": "NiO", "space_group": "Fm-3m", "share_of_atoms": 0.222, "formation_energy_eV_per_atom": -1.234, "structure_is_from": "the Materials Project"}], "energy_above_that_mixture_meV_per_atom": -14}, "structure": {"cell": {"a": 9.066, "c": 5.031}, "sites": [["Ni", "1a", 0, 0, 0], ["Ni", "2d", "1/3", "2/3", 0.4958], ["U", "3e", 0.356, 0, 0], ["U", "3f", 0.6904, 0, 0.5], ["O", "6g", 0.097, 0.2209, 0.224], ["O", "6g", 0.1136, 0.5695, 0.2658], ["O", "6g", 0.2208, 0.4468, 0.7272]], "relaxed_in": "r²SCAN+U (U = 2.4 eV on Ni and 1 eV on uranium)", "before_relaxation": {"source": "a calculated one from the Materials Project", "space_group": "P321", "cell": {"a": 9.151, "c": 5.029}, "sites": [["Ni", "1a", 0, 0, 0], ["Ni", "2d", "1/3", "2/3", 0.4954], ["U", "3e", 0.3534, 0, 0], ["U", "3f", 0.6875, 0, 0.5], ["O", "6g", 0.1002, 0.2227, 0.2233], ["O", "6g", 0.1118, 0.5667, 0.2648], ["O", "6g", 0.2201, 0.445, 0.726]]}}, "measured": ["The measured magnetic order is antiferromagnetic, by magnetic susceptibility and specific heat, at low temperature (Hinatsu et al., Journal of Nuclear Materials, 2009).", "The measured Néel temperature is 35.3 K, by magnetic susceptibility and specific heat (Hinatsu et al., Journal of Nuclear Materials, 2009).", "A real order can be non-collinear, or repeat over a longer distance than any of the few arrangements that are calculated."], "notes_on_the_results": {"notes": ["Through its 6 O, each Ni shares edges with 3 U, and corners with 6 U. Through its 6 O, U1 shares an edge with 1 Ni, and corners with 4 Ni and 6 U (U–O–U 131°). Through its 6 O, U2 shares edges with 2 Ni, and corners with 2 Ni and 6 U (U–O–U 131°).", "The relaxed crystal is itself among the listed phases, one from the Materials Project, and the Materials Project or the COD lists a sample in its space group.", "Occupations of the d and f shells' natural orbitals, out of 1 for each spin, with U = 2.4 eV on Ni and 1 eV on uranium: Ni1, majority 1.00, 0.99 × 4 and minority 0.99 × 3, 0.15 × 2; Ni2, majority 0.99 × 5 and minority 0.99 × 3, 0.15 × 2; U1, majority 0.99, 0.24, 0.23, 0.19, 0.09, 0.07 × 2 and minority 0.17 × 2, 0.14, 0.08, 0.07, 0.06, 0.01; U2, majority 1.00, 0.25, 0.21 × 2, 0.08 × 2, 0.07 and minority 0.18, 0.16, 0.15, 0.08 × 2, 0.06, 0.01. These 5f orbitals are found without spin–orbit coupling, which would mix them, so the real states are combinations of them.", "The electrons with a U may settle in several states, and this is the lowest that a search found in this cell.", "The band gap runs from the top of the valence bands at K in the minority spin to the bottom of the conduction bands at H in the other. The least direct gap within one spin lies at L."]}, "run_times": {"relaxation_and_ground_state": ["The learned potential PET-OMat, first guess at the structure, which DFT may not use (27 atoms): 8 s on 4 vCPUs (AMD EPYC).", "r²SCAN+U single point, 15 runs (27 atoms): from 1.7 min (16 k-points, spin-polarised, light settings) to 6.5 min (36 k-points, spin-polarised, light settings) on 4 vCPUs, summing to 63 min.", "r²SCAN+U single point, 56 runs (spin-polarised): from 39 s to 2.1 min (both of those: 27 atoms, 36 k-points, light settings) on 16 vCPUs, summing to 58 min.", "r²SCAN+U search for the lowest filling of the orbitals, 2 runs (27 atoms, 9 k-points, spin-polarised, light settings): 77 s to 2.0 min each on 4 vCPUs (AMD EPYC).", "r²SCAN+U relaxation (27 atoms, 36 k-points, spin-polarised, 7 steps): 3.3 min on 16 vCPUs (AMD EPYC).", "r²SCAN+U single point with band energies, 3 runs (27 atoms, spin-polarised): from 65 s (36 k-points, bands at 16 k-points) to 3.1 min (128 k-points, bands at 39 k-points) on 16 vCPUs (AMD EPYC), summing to 6.5 min.", "r²SCAN+U+SOC single point with band energies, 2 runs (27 atoms, 36 k-points): 8.2 min (bands at 16 k-points) and 34 min (with a search for the band edges over many further k-points) on 16 vCPUs (AMD EPYC).", "Together these used 34 vCPU-hours."]}}